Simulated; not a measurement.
{"material": "amorphous SiO₂/largely crystalline HfO₂ with an oxide layer of 75% Ga and 25% Y", "family": "dipole layers between amorphous silica and largely crystalline hafnia", "design": {"dopant": "Ga", "codopant": "Y", "share": 25}, "added_cations_1e14_per_cm2": {"Ga": 5.44, "Y": 1.81}, "method": "Learned potentials made this structure. NEP89 quenched the two films, and PET-MAD relaxed them, and then, with every mass set to 25 u, melted the middle of the stack at 5000 K, held it at 3200 K for 4.5 ps, cooled it to 1400 K in 9 ps and then to 100 K, and relaxed it. r²SCAN at 500 eV (PAW, Γ point, dipole correction) then relaxed it for up to 12 steps, towards 0.12 eV/Å. Atoms tagged 0 stayed where the potentials put them, and those tagged 2 moved as one body. The undoped stacks' and crystalline oxides' values were calculated beforehand in the DFT code, with the same PAW files. A threshold shift is the vacuum step of a blank, which is the same stack with a layer of HfO₂, less this stack's.", "check_against_measurements": "This method missed its check: for six elements, differences between mean shifts were 0.32 V off, where 0.25 was allowed and predicting no change gives 0.44. That supports a large change's direction, and not its size. The other quantities are unchecked. No measured shift was compared for Ga. Measured with Y alone, in other stacks: −0.14 V for 0.1 nm of its oxide, and −0.22 V for 0.7 nm (Zheng et al., IEEE Transactions on Electron Devices, 2022).", "limits": "There is no silicon channel, gate metal or fixed charge, and the layer was put at the interface by hand. The potentials have no explicit long-range electrostatics. PET-MAD's energies favour large dipoles more than r²SCAN's do, so it probably exaggerates differences between layers. The slab's free faces can set its gap. The melt's height is fixed by an assumed volume for each oxide, which the added thickness mostly repeats.", "note": "This is one small glass. Its step scatters from glass to glass by 0.6 to 1.2 V, depending on the layer, so only the mean of many is a prediction. A state's shares are as the DFT code divides it among the atoms, and another division would give other shares.", "zero_of_the_shifts": "The blank only adds HfO₂ to HfO₂, which should shift nothing, yet its vacuum step lies 0.26 ± 0.05 V from that of the stack with no layer, for an unknown cause. So the zero of these shifts is unsure by about that much, and those from the blank were mostly more negative than the measured ones. This layer's mean shift is negative from the blank and positive from the stack with no layer, so the calculation doesn't show which way it moves a threshold.", "threshold_shift_of_all_cells_V": {"mean": -0.03, "standard_error": 0.063, "cells": 128, "mean_from_the_stack_with_no_layer": 0.234}, "r2SCAN": {"vacuum_step_hafnia_less_silica_eV": -2.001, "slab_gap_eV": 4.255, "highest_filled_state_shares": {"O": 0.95, "Si": 0.03, "Hf": 0.0, "Ga": 0.01, "Y": 0.01}, "lowest_empty_state_shares": {"O": 0.4, "Si": 0.0, "Hf": 0.58, "Ga": 0.02, "Y": 0.0}, "threshold_shift_V": 0.057, "largest_force_left_eV_per_angstrom": 0.083, "dopants": {"Ga": {"effective_coordination_number": 3.85, "oxygen_bond_angstrom": 1.845, "share_of_its_oxygens_on_Si": 0.62, "share_of_its_oxygens_on_Hf": 0.43}, "Y": {"effective_coordination_number": 4.92, "oxygen_bond_angstrom": 2.252, "share_of_its_oxygens_on_Si": 0.67, "share_of_its_oxygens_on_Hf": 0.44}}, "Si_O_Si_bridges": 39, "oxygens_on_one_Si": 18, "O_O_bonds": 0}, "structure_from_the_learned_potentials": {"cell_angstrom": [10.5, 10.5, 29.0], "elements": "O O O O O Si Si O Si Si Si Si O O O O O O Si O O O Si O Si Si O Si Si O O O O O O Si O O O O Si O O O O Si Si Si O O O Si Si Si O O O O O O O Si O O O Si O O Si Si O O Hf Hf O Hf Hf O Hf O O O O O Hf O O O O Hf O O Hf Hf Hf Hf Hf O Hf O O Hf Hf O O O O O O O O Hf O O Hf O Hf O O O O O Hf O O Hf O O O O O Hf O O O O Hf O Hf O O O Hf O Ga O Ga O Ga Y O O Ga O Y O O Ga O O O Ga O O", "tags": "11100010101011010011110001001100010111001110101101010011110111000111000021212112221112111112212111112221211122222222222121111112212221112112122211111111111111111111", "positions_angstrom": [[9.221, 9.649, 10.714], [1.616, 7.723, 10.236], [9.037, 8.078, 13.035], [3.056, 2.138, 5.416], [9.836, 2.84, 7.709], [6.588, 8.017, 8.665], [8.939, 4.692, 14.597], [6.633, 6.939, 7.461], [2.96, 8.222, 9.521], [5.746, 5.693, 6.973], [4.299, 3.8, 11.072], [9.728, 3.36, 6.154], [10.233, 8.207, 8.73], [7.46, 1.515, 18.019], [7.892, 8.933, 8.511], [2.397, 0.846, 11.906], [4.562, 0.267, 6.583], [6.863, 2.815, 7.649], [5.073, 6.898, 11.046], [0.376, 2.593, 12.21], [5.208, 3.547, 12.468], [6.353, 7.2, 10.067], [1.737, 2.535, 6.25], [1.404, 1.349, 7.326], [3.181, 6.99, 6.829], [0.314, 6.95, 9.614], [0.522, 5.616, 8.658], [4.098, 9.515, 7.45], [8.664, 9.503, 12.286], [4.062, 8.133, 10.706], [2.936, 9.624, 8.601], [5.341, 8.984, 8.339], [10.031, 4.957, 6.28], [9.329, 0.215, 13.133], [1.696, 6.51, 6.428], [1.542, 2.101, 11.204], [0.32, 8.231, 15.441], [5.934, 8.701, 15.034], [3.284, 7.019, 8.463], [5.412, 4.876, 8.335], [3.733, 0.657, 12.814], [0.781, 1.691, 9.789], [4.385, 5.418, 10.915], [1.871, 3.975, 7.018], [4.885, 3.466, 15.58], [6.883, 3.196, 6.054], [1.587, 7.344, 14.951], [1.435, 4.614, 14.591], [3.531, 8.483, 6.327], [1.594, 5.844, 15.742], [0.426, 2.668, 5.294], [4.978, 1.959, 15.154], [5.512, 3.273, 8.449], [0.095, 1.511, 8.281], [10.01, 6.427, 10.898], [5.432, 7.043, 12.641], [2.779, 3.221, 10.998], [1.189, 3.25, 15.4], [6.562, 4.777, 5.924], [6.27, 1.766, 14.161], [7.043, 9.588, 12.257], [9.265, 9.469, 9.095], [9.449, 0.382, 8.183], [4.343, 6.039, 6.249], [8.344, 2.953, 5.446], [6.176, 2.137, 12.583], [5.263, 3.012, 10.01], [4.06, 9.667, 13.411], [0.892, 5.282, 7.119], [4.426, 1.811, 6.207], [4.299, 2.592, 7.63], [5.72, 2.302, 5.359], [7.379, 1.806, 23.276], [0.184, 2.892, 19.603], [2.126, 0.663, 23.696], [0.338, 7.91, 19.563], [3.878, 1.813, 23.276], [9.895, 0.749, 16.471], [7.4, 8.11, 19.523], [2.123, 5.917, 23.704], [0.376, 3.066, 21.697], [9.126, 8.356, 23.645], [5.612, 9.501, 20.027], [9.126, 9.451, 20.084], [4.056, 3.002, 19.61], [5.631, 0.663, 23.699], [7.519, 6.864, 17.745], [9.053, 5.415, 16.063], [10.096, 3.516, 17.74], [7.376, 2.922, 19.553], [9.126, 4.28, 20.001], [0.374, 5.592, 21.889], [3.874, 7.067, 23.273], [9.112, 0.281, 18.485], [9.127, 9.724, 22.167], [4.14, 9.455, 15.781], [5.618, 5.582, 17.975], [3.684, 1.284, 18.656], [9.015, 5.43, 18.16], [9.062, 6.916, 19.727], [9.124, 5.915, 23.706], [0.375, 1.809, 23.276], [5.628, 9.728, 22.171], [5.686, 6.946, 19.566], [5.626, 5.919, 23.703], [9.045, 3.032, 14.643], [9.046, 1.71, 19.946], [2.044, 3.975, 19.807], [7.379, 0.341, 21.878], [5.626, 3.105, 23.651], [9.127, 3.101, 23.659], [2.125, 9.73, 22.167], [2.123, 8.358, 23.639], [0.375, 8.318, 21.686], [7.377, 7.064, 23.276], [0.375, 0.345, 21.881], [9.126, 4.474, 22.184], [7.386, 3.064, 21.697], [5.622, 8.359, 23.645], [4.482, 9.234, 17.767], [3.877, 8.319, 21.687], [5.688, 6.038, 16.029], [2.283, 5.562, 18.246], [2.238, 9.435, 19.824], [5.108, 0.812, 16.323], [5.743, 0.359, 18.353], [5.73, 1.765, 19.836], [7.381, 8.313, 21.689], [3.875, 5.591, 21.89], [0.005, 9.169, 18.027], [3.88, 0.345, 21.883], [5.626, 4.479, 22.181], [2.128, 3.104, 23.651], [5.64, 4.264, 20.053], [0.401, 6.279, 18.175], [3.777, 6.772, 17.899], [0.374, 7.066, 23.273], [3.029, 7.924, 15.335], [3.965, 8.11, 19.483], [9.125, 0.658, 23.697], [7.429, 9.553, 18.108], [7.378, 5.591, 21.889], [2.123, 4.477, 22.18], [3.878, 3.066, 21.694], [9.263, 1.996, 12.849], [7.254, 4.3, 18.066], [2.24, 0.212, 18.444], [2.202, 6.871, 19.812], [0.519, 9.767, 16.322], [7.465, 7.113, 15.515], [7.65, 2.362, 12.023], [0.726, 1.174, 18.804], [10.193, 2.541, 16.126], [2.264, 10.266, 16.622], [4.853, 5.097, 14.194], [7.633, 5.381, 13.986], [10.397, 5.102, 13.821], [10.347, 6.864, 12.603], [3.668, 1.479, 14.241], [5.06, 1.1, 11.956], [2.767, 4.677, 13.736], [5.719, 8.821, 13.177], [3.949, 4.268, 18.058], [1.45, 7.174, 13.359]]}, "structure_after_r2SCAN": {"cell_angstrom": [10.5, 10.5, 29.0], "elements": "O O O O O Si Si O Si Si Si Si O O O O O O Si O O O Si O Si Si O Si Si O O O O O O Si O O O O Si O O O O Si Si Si O O O Si Si Si O O O O O O O Si O O O Si O O Si Si O O Hf Hf O Hf Hf O Hf O O O O O Hf O O O O Hf O O Hf Hf Hf Hf Hf O Hf O O Hf Hf O O O O O O O O Hf O O Hf O Hf O O O O O Hf O O Hf O O O O O Hf O O O O Hf O Hf O O O Hf O Ga O Ga O Ga Y O O Ga O Y O O Ga O O O Ga O O", "tags": "11100010101011010011110001001100010111001110101101010011110111000111000021212112221112111112212111112221211122222222222121111112212221112112122211111111111111111111", "positions_angstrom": [[9.281, 9.663, 10.66], [1.578, 7.725, 10.199], [8.914, 8.212, 12.989], [3.056, 2.138, 5.416], [9.836, 2.84, 7.709], [6.588, 8.017, 8.665], [8.88, 4.896, 14.315], [6.633, 6.939, 7.461], [2.925, 8.228, 9.502], [5.746, 5.693, 6.973], [4.238, 3.896, 11.003], [9.728, 3.36, 6.154], [10.255, 8.233, 8.625], [7.411, 1.824, 17.709], [7.892, 8.933, 8.511], [2.328, 0.968, 11.816], [4.562, 0.267, 6.583], [6.863, 2.815, 7.649], [5.054, 6.972, 11.007], [0.319, 2.737, 12.119], [5.159, 3.632, 12.375], [6.352, 7.22, 10.063], [1.737, 2.535, 6.25], [1.404, 1.349, 7.326], [3.181, 6.99, 6.829], [0.277, 6.981, 9.543], [0.522, 5.616, 8.658], [4.098, 9.515, 7.45], [8.611, 9.627, 12.177], [4.034, 8.19, 10.676], [2.936, 9.624, 8.601], [5.341, 8.984, 8.339], [10.031, 4.957, 6.28], [9.247, 0.358, 13.018], [1.696, 6.51, 6.428], [1.489, 2.224, 11.138], [0.286, 8.456, 15.191], [5.898, 8.976, 14.821], [3.284, 7.019, 8.463], [5.412, 4.876, 8.335], [3.7, 0.779, 12.638], [0.742, 1.735, 9.768], [4.342, 5.512, 10.883], [1.871, 3.975, 7.018], [4.902, 3.652, 15.342], [6.883, 3.196, 6.054], [1.548, 7.572, 14.694], [1.396, 4.828, 14.307], [3.531, 8.483, 6.327], [1.552, 6.059, 15.458], [0.426, 2.668, 5.294], [5.006, 2.144, 14.936], [5.512, 3.273, 8.449], [0.095, 1.511, 8.281], [9.868, 6.552, 10.785], [5.424, 7.184, 12.583], [2.719, 3.335, 10.905], [1.16, 3.458, 15.101], [6.562, 4.777, 5.924], [6.29, 1.882, 13.957], [7.0, 9.724, 12.031], [9.279, 9.468, 9.043], [9.449, 0.382, 8.183], [4.343, 6.039, 6.249], [8.344, 2.953, 5.446], [6.151, 2.247, 12.382], [5.226, 3.059, 10.002], [3.973, 9.769, 13.171], [0.892, 5.282, 7.119], [4.426, 1.811, 6.207], [4.299, 2.592, 7.63], [5.72, 2.302, 5.359], [7.334, 2.12, 22.94], [0.146, 3.192, 19.278], [2.082, 0.977, 23.359], [0.295, 8.212, 19.239], [3.834, 2.127, 22.939], [9.832, 1.011, 16.157], [7.366, 8.405, 19.188], [2.079, 6.23, 23.367], [0.331, 3.38, 21.361], [9.082, 8.67, 23.308], [5.57, 9.791, 19.719], [9.087, 9.756, 19.753], [4.004, 3.299, 19.278], [5.586, 0.976, 23.362], [7.502, 7.181, 17.403], [9.005, 5.666, 15.747], [10.065, 3.818, 17.422], [7.335, 3.229, 19.219], [9.092, 4.589, 19.669], [0.329, 5.906, 21.552], [3.829, 7.38, 22.937], [9.059, 0.586, 18.16], [9.082, 10.038, 21.83], [4.07, 9.711, 15.515], [5.57, 5.872, 17.667], [3.627, 1.563, 18.372], [8.977, 5.748, 17.837], [9.019, 7.216, 19.418], [9.079, 6.228, 23.37], [0.331, 2.123, 22.94], [5.583, 10.041, 21.834], [5.654, 7.252, 19.233], [5.581, 6.232, 23.366], [8.977, 3.241, 14.392], [9.013, 2.021, 19.614], [2.0, 4.284, 19.492], [7.334, 0.655, 21.542], [5.581, 3.419, 23.314], [9.082, 3.415, 23.322], [2.081, 10.044, 21.831], [2.078, 8.672, 23.303], [0.331, 8.632, 21.35], [7.332, 7.377, 22.939], [0.331, 0.658, 21.544], [9.081, 4.787, 21.847], [7.341, 3.378, 21.361], [5.578, 8.673, 23.309], [4.398, 9.513, 17.497], [3.832, 8.632, 21.351], [5.665, 6.287, 15.723], [2.229, 5.854, 17.943], [2.176, 9.73, 19.499], [5.112, 1.029, 16.11], [5.704, 0.644, 18.082], [5.683, 2.084, 19.52], [7.336, 8.627, 21.352], [3.83, 5.905, 21.554], [-0.038, 9.472, 17.709], [3.835, 0.658, 21.546], [5.582, 4.793, 21.844], [2.083, 3.418, 23.314], [5.585, 4.572, 19.713], [0.36, 6.607, 17.844], [3.729, 7.049, 17.596], [0.33, 7.379, 22.936], [2.982, 8.148, 15.103], [3.915, 8.389, 19.172], [9.08, 0.972, 23.36], [7.384, 9.858, 17.797], [7.333, 5.904, 21.553], [2.079, 4.791, 21.843], [3.833, 3.38, 21.357], [9.187, 2.141, 12.694], [7.22, 4.616, 17.75], [2.189, 0.498, 18.116], [2.153, 7.162, 19.504], [0.466, 10.035, 15.996], [7.442, 7.367, 15.142], [7.612, 2.462, 11.785], [0.695, 1.486, 18.47], [10.165, 2.794, 15.853], [2.207, 10.552, 16.297], [4.81, 5.291, 13.979], [7.587, 5.559, 13.674], [10.354, 5.291, 13.556], [10.243, 7.026, 12.465], [3.687, 1.576, 14.078], [5.03, 1.195, 11.79], [2.728, 4.883, 13.457], [5.662, 9.013, 12.977], [3.898, 4.557, 17.721], [1.382, 7.407, 13.107]]}, "run_times": ["melt and quench of 2 cells with the learned potential PET-MAD, 64 runs (164 atoms): 2,656 to 9,174 s each on 4 vCPUs (AMD EPYC, Intel Xeon).", "r²SCAN relaxation, 128 runs (164 atoms): 116 to 869 s each on 16 vCPUs (AMD EPYC, Intel Xeon).", "HSE06 single point, 4 runs (164 atoms): 796 to 1,583 s each on 16 vCPUs (Intel Xeon)."]}